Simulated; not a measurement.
{"formula": "LiNbO3", "space_group": "R3c", "property": "the electronic and static permittivities, Born charges and optical vibrations at Γ", "method": {"name": "the dielectric response, starting from the crystal as relaxed in r²SCAN0", "program": "our DFT code", "run_in": "r²SCAN0", "as_run": ["Our DFT code calculated the response to a field and the vibrations at Γ by perturbation theory in r²SCAN0, for the relaxed crystal. The force constants come from a coarser k-mesh than usual, and are corrected by the change that r²SCAN shows between the two."], "by_quantity": ["birefringence: r²SCAN0, of the electrons alone, at long wavelengths; in size", "refractive index: r²SCAN0, of the electrons alone, at long wavelengths"], "in_general": "Perturbation theory gives the electronic permittivity and, except in most magnets, the Born charges. Where it can't take the ground state's functional, another stands in. Harmonic vibrations give the ions' part. Against measurements, r²SCAN's electronic permittivity was typically 5% off (HSE06's 2%), at worst 31% high or 66% low, and the top frequency 3%. Across 120 crystals, r²SCAN's static permittivity was typically 4% off below 20, and 21% above. Our DFT code gives the electrons' response and force constants. A repeat uses VASP. Our own scripts take slopes where runs give only forces or Berry phases, impose symmetry and sum rules, find the modes, and apply Gonze and Lee's formulas."}, "notes": ["Our DFT code calculated the response to a field and the vibrations at Γ by perturbation theory in r²SCAN0, for the relaxed crystal. The force constants come from a coarser k-mesh than usual, and are corrected by the change that r²SCAN shows between the two."], "values": {"electronic_permittivity": 4.31, "static_permittivity": 33.1, "refractive_index": 2.076, "birefringence": 0.06, "lowest_optical_vibration_at_Γ_in_cm⁻¹": 162, "highest_vibration_at_Γ_without_the_longitudinal_shift_in_cm⁻¹": 932, "highest_vibration_at_Γ_with_the_longitudinal_shift_in_cm⁻¹": 932}, "structure": {"cell": {"a": 5.106, "c": 13.777}, "sites": [["Li", "6a", 0, 0, 0], ["Nb", "6a", 0, 0, 0.2182], ["O", "18b", 0.0459, 0.3434, 0.2814]], "relaxed_in": "r²SCAN0", "starting_structure": "a measured one from the Crystallography Open Database"}, "notes_on_the_results": {"notes": ["Electronic permittivity ε∞, with the ions held: 4.39 in the plane of a and b and 4.14 along c, with a mean of 4.31. Well below the gap and above the vibrations, the mean gives a refractive index of 2.076, and the birefringence is 0.060, with the lower index for a field along c.", "Born charges in e, as means over directions: Li +1.14, Nb +6.89, O −2.67 (principal values −5.05, −1.58 and −1.39). For a shift and a field along c they are +1.03, +6.42 and −2.48.", "Static permittivity, with the ions free and the cell held: 38.5 in the plane of a and b and 22.4 along c, with a mean of 33.1. Of the 28.8 that the ions add to the mean, 13.4 comes from the vibration at 162 cm⁻¹ (kinetic energy 69% O and 27% Nb), 5.05 from that at 262 cm⁻¹ (62% O, 22% Li and 16% Nb) and 4.10 from that at 274 cm⁻¹ (86% O). The polar vibrations' mean frequency, weighted by what each adds and taken over inverse squares, is 206 cm⁻¹.", "Optical vibrations at Γ, without the longitudinal shift, run from 162 to 932 cm⁻¹, and number 27. The lowest one's kinetic energy is 69% O and 27% Nb, and the highest one's 99% O. With the field that a long polar wave brings, the polar vibrations reach 908 cm⁻¹ at most, so the highest frequency is still the 932 of one that isn't polar."]}, "run_times": {"this_calculation": ["Our DFT code, r²SCAN0 DFPT Γ-point phonons with their ground state (10 atoms, 4×4×4 k-mesh): 3.4 min on 16 vCPUs (AMD EPYC).", "Our DFT code, r²SCAN DFPT Γ-point phonons with their ground state (10 atoms, 4×4×4 k-mesh): 80 s on 4 vCPUs (AMD EPYC).", "Our DFT code, r²SCAN DFPT Γ-point phonons with their ground state (10 atoms, 108 k-points): 31 s on 16 vCPUs (AMD EPYC).", "Our DFT code, r²SCAN0 single point (10 atoms, 3×3×3 k-mesh): 7 s on 16 vCPUs (AMD EPYC).", "Our DFT code, r²SCAN0 DFPT permittivity and Born charges with their ground state (10 atoms, 3×3×3 k-mesh): 53 s on 16 vCPUs (AMD EPYC).", "Together these used 84 vCPU-minutes."]}}